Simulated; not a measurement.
{"formula": "PdCd2Ga", "space_group": "P6_3/mmc", "property": "electric field gradients and quadrupole couplings", "method": {"name": "r²SCAN", "program": "our DFT code", "known_error": "In our tests on 74 crystals, 83 quadrupole couplings of various elements lay typically 10% from the measured ones, and within 25% four times in five, though small ones can be far off."}, "notes": ["The gradients are for atoms at rest. Vzz is the tensor's principal value of largest size. A coupling is the size of eQVzz/h, for the isotope's tabulated quadrupole moment Q (Stone, IAEA, INDC(NDS)-0833, 2021).", "The gradient at Pd is what is left of large parts that cancel. In our repeats of gradients over 0.3 × 10²¹ V/m² that passed our other checks, our DFT code's and VASP's sizes differed by over a quarter at 3 of 36 sites of Pd and 12 of 55 of Pt."], "caution": "Some of these results are doubtful; see the notes after them.", "values": {"sites": {"Pd": {"Vzz_1e21_V_per_m2": -1.48, "asymmetry": 0.0, "isotope": "105Pd", "quadrupole_coupling_size_MHz": 23.6, "highest_NQR_line_MHz": 7.07}, "Cd": {"Vzz_1e21_V_per_m2": -2.81, "asymmetry": 0.0}, "Ga": {"Vzz_1e21_V_per_m2": 12.5, "asymmetry": 0.0, "Vzz_axis": "along c", "isotope": "69Ga", "quadrupole_coupling_size_MHz": 51.8, "highest_NQR_line_MHz": 25.9}}}, "structure": {"cell": {"a": 4.401, "c": 8.81}, "sites": [["Pd", "2c", "1/3", "2/3", 0.25], ["Cd", "4f", "1/3", "2/3", 0.5777], ["Ga", "2b", 0, 0, 0.25]], "relaxed_in": "r²SCAN", "starting_structure": "a calculated one from the Alexandria database"}, "ground_state": {"method": "r²SCAN", "program": "our DFT code", "energy_above_hull_meV_per_atom": 2, "magnetic_order": "none"}, "notes_on_the_results": {"notes": ["By Löwdin's projections, Ga's p orbital along the axis of Vzz holds 0.81 electrons, and the two across it 1.03 each on average. These counts move charge from anions to cations, so they compare only between sites with like neighbours, and to about 0.03 electron. In our tests such counts followed large changes of a gradient, but not always those of about 10%.", "At Pd and Cd, a coarser mesh of k-points may change the gradient by up to a quarter, or by 0.04 × 10²¹ V/m² where it is small."]}, "run_times": {"this_property": ["Our DFT code, r²SCAN single point with electric field gradients (8 atoms, 3,610 k-points): 6 s on 16 vCPUs (AMD EPYC).", "Our DFT code, r²SCAN single point with electric field gradients (8 atoms, 1,800 k-points): 30 s on 4 vCPUs (Intel Xeon).", "Our DFT code, r²SCAN single point (8 atoms, 726 k-points): 23 s on 4 vCPUs (Intel Xeon).", "Together these used 5.1 vCPU-minutes."]}}